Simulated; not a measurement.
{"formula": "NaInBr3", "space_group": "R3", "property": "Bader charges", "method": {"name": "r²SCAN+rVV10, with Bader's analysis of the density", "program": "our DFT code", "known_error": "In our tests on over 100 crystals, our DFT code's and VASP's mean charges of an element differed by 0.01 e in the median, and by about 0.3 e at most, in perchlorates, where our DFT code's match a calculation with all the electrons."}, "notes": ["Sites are numbered by element in the order of the structure's list, and are given only where an element's atoms differ by 0.05 e or more.", "A Bader charge is not an oxidation state: in a salt it's usually smaller, and in an alloy it also counts how the atoms share the space.", "Our own script averages the atoms' charges, and gives any maximum of the density on a bond between two like atoms of a non-metal or metalloid to those atoms.", "The remaining notes are on the crystal's structure and ground state.", "The gap of a halide in r²SCAN+rVV10 is typically 25 to 35% too narrow, by our tests."], "values": {"mean_charges_e": {"Na": 0.88, "In": 1.14, "Br": -0.67}, "charges_of_unlike_sites_e": {"In1": 0.75, "In2": 1.53}, "mean_basin_volumes_Å3": {"Na": 9.7, "In": 23.1, "Br": 40.5}}, "structure": {"cell": {"a": 7.314, "c": 20.211}, "sites": [["Na", "3a", 0, 0, 0], ["Na", "3a", 0, 0, 0.4821], ["In", "3a", 0, 0, 0.1885], ["In", "3a", 0, 0, 0.6721], ["Br", "9b", 0.0032, 0.3086, 0.7447], ["Br", "9b", 0.035, 0.7271, 0.5887]], "relaxed_in": "r²SCAN+rVV10", "starting_structure": "a calculated one from the Alexandria database"}, "ground_state": {"method": "r²SCAN+rVV10", "program": "our DFT code", "energy_above_hull_meV_per_atom": 40, "magnetic_order": "none"}, "notes_on_the_results": {"notes": ["The remaining notes are on the crystal's structure and ground state.", "Another structure of this formula, one built by analogy with a form of KInBr₃, in space group P-3, lies 18 meV per atom below the crystal."]}, "run_times": {"this_property": ["Our DFT code, r²SCAN+rVV10 single point with Bader charges (10 atoms, 5×5×5 k-mesh): 66 s on 4 vCPUs (Intel Xeon)."]}}